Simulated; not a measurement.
{"formula": "Ta4AlC2", "space_group": "Cmcm", "property": "orbital make-up of the electronic states", "method": {"name": "r²SCAN, with Löwdin's projections of the states", "program": "our DFT code", "known_error": "In our tests on 61 crystals, our DFT code and VASP agreed within 0.05 eV on a centre and 1 point on a share nine times in ten, but another choice of orbitals often changes a share by 10 to 60% of itself, and typically moves a centre by 0.1 eV, or by 0.3 for an early metal's d and 0.7 for a metal's p."}, "notes": ["Our DFT code projects the states on free atoms' orbitals, made orthogonal by Löwdin's method, and our own script averages over energy, so counts and shares are approximate.", "A shell's centre is the mean energy of the middle 80% of its filled states, over all its element's atoms, and its marks are the means around their 10% and 90% points. Its count includes its share of the bonds, so a formally empty shell has one too.", "Energies are from the Fermi level, and states are counted down to −17 eV. A shell may have gaps between its marks, so its centre is a mean and needn't be a level. Weight in a distant band can pull a mark far out, and the centre too.", "Densities of states are of both spins, and are converged to about 5%, except beside narrow peaks and in dips. Those at the Fermi level are averaged over about 0.1 eV, so beside a steep edge they take in its tail.", "The rest of the states lies in shells that aren't named, such as most elements' outer s, or in no orbital, as between the atoms. Most metals' empty p shells aren't projected on, so their neighbours' counts and shares take in part of that weight.", "These states are calculated without spin–orbit coupling, which would split Ta 5d."], "values": {"filled_shells": {"Ta 5d": {"electrons_per_atom": 3.9, "centre_eV": -3.33, "lower_mark_eV": -7.9, "upper_mark_eV": -0.7}, "Al 3p": {"electrons_per_atom": 2.3, "centre_eV": -3.34, "lower_mark_eV": -6.7, "upper_mark_eV": -1.6}, "C 2p": {"electrons_per_atom": 3.3, "centre_eV": -4.82, "lower_mark_eV": -6.8, "upper_mark_eV": -2.9}}, "states_at_the_fermi_level_per_eV_per_atom": 0.35, "mean_states_per_eV_per_atom_in_ranges_from_the_fermi_level": {"−1.5 to 0 eV": 0.36, "−0.3 to 0 eV": 0.41, "0 to 0.3 eV": 0.31, "0 to 1.5 eV": 0.4}, "shares_at_the_fermi_level_percent": {"Ta 5d": 83, "C 2p": 7, "Al 3p": 5, "the rest": 6}, "states_at_the_fermi_level_per_eV_per_atom_of_its_element": {"Ta 5d": 0.51, "Al 3p": 0.12, "C 2p": 0.082}}, "structure": {"cell": {"a": 3.259, "b": 10.555, "c": 11.223}, "sites": [["Ta", "4a", 0, 0, 0], ["Ta", "4c", 0, 0.4132, 0.25], ["Ta", "8f", 0, 0.2643, 0.608], ["Al", "4c", 0, 0.1055, 0.25], ["C", "8f", 0, 0.3636, 0.0608]], "relaxed_in": "r²SCAN", "starting_structure": "a calculated one from the Alexandria database"}, "ground_state": {"method": "r²SCAN", "program": "our DFT code", "energy_above_hull_meV_per_atom": 113, "magnetic_order": "none"}, "notes_on_the_results": {"notes": ["Within 1.5 eV of the Fermi level the density of states, per eV and atom and averaged over about 0.1 eV, is highest (0.71) at the upper end of that range. Within 1.5 eV of the Fermi level it is lowest (0.30) at −1.05 eV."]}, "run_times": {"this_property": ["Our DFT code, r²SCAN single point with density of states (14 atoms, 484 k-points, 2,646-point k-mesh for the density of states): 51 s on 16 vCPUs (AMD EPYC)."]}}